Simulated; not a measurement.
{"formula": "Fe5Co2", "space_group": "I4/mmm", "property": "relaxed structure and formation energy", "method": {"name": "r²SCAN", "program": "dft", "known_error": "On magnetic metals in our tests, it missed measured formation enthalpies by 0.08 eV per atom and volumes by 2% on average. Its competing phases and elements may have used one too. Put on one zero, their energies agreed within 0.13 meV per atom in nine of ten, but about one magnetic run in fifty ended in another state."}, "notes": ["A learned potential took the relaxation's first steps, and DFT finished it. No distortion of lower symmetry was looked for, except any that an order of spins or orbitals brings, so the crystal may be unstable against one.", "The hull is built from a list of measured and predicted phases of these elements, in the same method. Most of those were relaxed by a learned potential and then loosely by DFT, which in a few left the potential's cell as it was.", "In our tests the cohesive energies of 22 transition metals missed by 0.4 eV per atom on average, and a compound carries its elements' errors in proportion.", "The states at the Fermi level are averaged over about 0.1 eV.", "A label such as Fe1 counts that element's sites, in the structure's order.", "The formation energy is relative to ferromagnetic bcc Fe and ferromagnetic fcc Co (lower in r²SCAN than its usual form).", "r²SCAN puts the magnetic metals Cr, Fe and Co too low in energy beside many of their compounds, so one that has been made can seem unstable, most of all where that element is among its competing phases. In our tests, the formation energies of CoSb, Co₂P, Zr₂Co, HfCo₂, FeGe, FeSi and Cr₃Si lay about 0.1 to 0.2 eV per atom above measured ones, but those of Pt's alloys with Cr or Fe (CrPt₃, FePt, FePt₃ and Fe₃Pt) lay about as far below.", "r²SCAN can give a metal moments that are too large, or that the real one lacks, and can choose the wrong order."], "structure": {"cell": {"a": 2.835, "c": 20.005}, "sites": [["Fe", "2a", 0, 0, 0], ["Fe", "4e", 0, 0, 0.1411], ["Fe", "4e", 0, 0, 0.2855], ["Co", "4e", 0, 0, 0.4296]], "relaxed_in": "r²SCAN", "before_relaxation": {"source": "a calculated one from the Alexandria database", "space_group": "I4/mmm", "cell": {"a": 2.845, "c": 20.01}, "sites": [["Fe", "2a", 0, 0, 0], ["Fe", "4e", 0, 0, 0.142], ["Fe", "4e", 0, 0, 0.2854], ["Co", "4e", 0, 0, 0.4292]]}}, "values": {"formation_energy_eV_per_atom": -0.145, "energy_above_hull_meV_per_atom": 0, "cohesive_energy_eV_per_atom": 4.83, "band_gap_eV": 0.0, "states_at_fermi_level_per_eV_per_atom": 0.35, "unenhanced_sommerfeld_coefficient_mJ_per_K2_per_mol_of_atoms": 0.81, "density_g_per_cm3": 8.2, "volume_Å3_per_atom": 11.49, "magnetic_order": "ferromagnetic", "kind_of_order_is_decided_in_this_method": true, "net_moment_μB_per_formula_unit": 17.24, "dimensions_of_bonding": 3, "is_polar": false, "nearest_neighbours_Å": {"Fe–Co": 2.45, "Fe–Fe": 2.46}, "neighbours": {"Fe1": "8 Co at 2.45 Å and 6 Fe (2 at 2.82 and 4 at 2.84 Å)", "Fe2": "4 Co at 2.45 Å and 10 Fe (4 at 2.49 and 6 at 2.82 to 2.89 Å)", "Fe3": "13 Fe (8 at 2.46 to 2.49 and 5 at 2.84 to 2.89 Å) and 1 Co at 2.88 Å", "Co": "9 Fe (8 at 2.45 and 1 at 2.88 Å) and 5 Co (1 at 2.82 and 4 at 2.84 Å)"}, "lowest_mixture_of_other_formulas": [{"formula": "Fe4Co", "space_group": "I4/mmm", "share_of_atoms": 0.51, "formation_energy_eV_per_atom": -0.109, "structure_is_from": "Alexandria"}, {"formula": "Fe5Co3", "space_group": "Im-3m", "share_of_atoms": 0.49, "formation_energy_eV_per_atom": -0.182, "structure_is_from": "the Materials Project"}], "energy_above_that_mixture_meV_per_atom": -1}, "notes_on_the_results": {"notes": ["Another structure of this formula, one from Alexandria in space group R-3m, lies 1 meV per atom below the crystal, which counts as a tie, and has nearly the same volume."]}, "run_times": {"relaxation_and_ground_state": ["The learned potential PET-OMat, first guess at the structure, which DFT may not use (7 atoms): 9 s on 4 vCPUs (Intel Xeon).", "r²SCAN single point, 16 runs: from 8 s (7 atoms, 675 k-points, light settings) to 29 s (7 atoms, 1,152 k-points, spin-polarised) on 4 vCPUs (AMD EPYC), summing to 4.4 min.", "r²SCAN single point, 18 runs (spin-polarised): from 5 s (14 atoms, 288 k-points, light settings) to 14 s (28 atoms, 144 k-points, light settings) on 16 vCPUs (AMD EPYC), summing to 3.1 min.", "r²SCAN relaxation, 4 runs (spin-polarised): from 7 s (7 atoms, 484 k-points, 6 steps) to 35 s (14 atoms, 315 k-points, 8 steps) on 16 vCPUs (AMD EPYC), summing to 76 s.", "r²SCAN single point, 4 runs (spin-polarised, light settings): from 1.8 min (14 atoms, 288 k-points) to 4.8 min (7 atoms, 675 k-points) on 4 vCPUs (AMD EPYC), summing to 13 min.", "r²SCAN single point, 2 runs (14 atoms, 288 k-points, spin-polarised, light settings): 2.0 to 4.0 min each on 16 vCPUs (AMD EPYC).", "r²SCAN single point, with its SCF unconverged, 2 runs (14 atoms, 288 k-points, spin-polarised, light settings): 4.8 to 5.3 min each on 4 vCPUs (AMD EPYC).", "r²SCAN single point with band energies (7 atoms, 1,152 k-points, bands at 245 k-points, spin-polarised): 16 s on 16 vCPUs (AMD EPYC).", "Together these used 4.7 vCPU-hours."]}}